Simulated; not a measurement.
{"formula": "BaFe4Sb2O12", "space_group": "I4/m", "property": "magnetic ordering temperature, exchange couplings and magnons", "method": {"name": "r²SCAN linear response, with a classical Monte Carlo", "program": "The DFT code and UppASD 6.0.2"}, "notes": ["These values belong to the calculated collinear order, which may well not be the real one, and another order would have others.", "The spins are turned slightly, with all the electrons free to relax, and the energy is mapped on E = −Σ J e·e over pairs of unit vectors, so a positive J favours parallel spins.", "The magnons are from linear spin-wave theory without anisotropy.", "The response leaves out the U with which the crystal was relaxed.", "The Curie–Weiss temperature is much rougher than an ordering temperature, and can have the wrong sign where couplings compete.", "A coupling's neighbours are the number of such pairs that an atom of its first site has, on average.", "With the same couplings, quantum spins S would have mean-field and Curie–Weiss temperatures (S + 1)/S times as large as these classical ones.", "The values leave out spin–orbit coupling.", "The remaining notes are on the crystal's structure and ground state.", "In our tests on oxides, the gap in r²SCAN with a U missed measured ones by 0.5 eV on average, and was about as often too wide as too narrow.", "r²SCAN+U can choose the wrong magnetic order, or give one to a crystal that really has none."], "values": {"neel_temperature_K": 109, "mean_field_temperature_K": 351, "curie_weiss_temperature_K": -386, "model_keeps_the_order": true, "magnon_bandwidth_meV": 38, "fastest_magnon_speed_km_per_s": 9.5, "slowest_magnon_speed_km_per_s": 5.6, "mean_spins_with_what_they_induce_μB": {"Fe": 4.87}, "chief_couplings": [{"pair": "Fe–Fe", "distance_Å": 3.04, "neighbours": 1, "spins": "opposed", "J_meV": -9.0}, {"pair": "Fe–Fe", "distance_Å": 3.14, "neighbours": 1, "spins": "opposed", "J_meV": -2.5}, {"pair": "Fe–Fe", "distance_Å": 3.53, "neighbours": 2, "spins": "opposed", "J_meV": -37.6}, {"pair": "Fe–Fe", "distance_Å": 5.34, "neighbours": 2, "spins": "parallel", "J_meV": -1.2}, {"pair": "Fe–Fe", "distance_Å": 5.42, "neighbours": 1, "spins": "opposed", "J_meV": -2.5}, {"pair": "Fe–Fe", "distance_Å": 5.58, "neighbours": 2, "spins": "parallel", "J_meV": -0.9}, {"pair": "Fe–Fe", "distance_Å": 5.58, "neighbours": 4, "spins": "parallel", "J_meV": 0.4}, {"pair": "Fe–Fe", "distance_Å": 6.13, "neighbours": 1, "spins": "opposed", "J_meV": -2.1}, {"pair": "Fe–Fe", "distance_Å": 6.13, "neighbours": 2, "spins": "opposed", "J_meV": -0.8}]}, "structure": {"cell": {"a": 10.194, "c": 9.174}, "sites": [["Ba", "4e", 0, 0, 0.2219], ["Fe", "16i", 0.1482, 0.3374, 0.1657], ["Sb", "8h", 0.1684, 0.652, 0], ["O", "8h", 0.1535, 0.1965, 0], ["O", "8h", 0.1585, 0.4609, 0], ["O", "16i", 0.0427, 0.67, 0.165], ["O", "16i", 0.1523, 0.2011, 0.3371]], "relaxed_in": "r²SCAN+U (U = 2.5 eV on Fe)", "starting_structure": "a guess, made by putting other elements into another crystal's structure, and relaxing or resizing it with learned potentials"}, "ground_state": {"method": "r²SCAN+U", "program": "dft", "energy_above_hull_meV_per_atom": 11, "magnetic_order": "antiferromagnetic"}, "notes_on_the_results": {"notes": ["In this calculation it is an insulator.", "All of one atom's couplings add up to: Fe +90.7 meV. In such a sum each counts as positive where it favours this order. The model fades them out between 7 and 14 Å, and each sum is of the faded ones, though the chief couplings are given whole. In the model, parallel spins lie 95 meV per spin above this order, with the structure held.", "In the model this order is stable against every small turn, so no spiral, canting or other order lies lower.", "The response is on a k-mesh of 45 points, with a smearing of 0.05 eV.", "For Cr, Mn, Fe and Ni, r²SCAN's couplings are usually too strong (judging by Alaei et al., arXiv:2504.15764). Classical spins order too low, which partly hides that in the temperature."]}, "run_times": {"this_property": ["r²SCAN single point (38 atoms, 32 k-points, spin-polarised, light settings): 15 s on 16 vCPUs (AMD EPYC).", "r²SCAN single point with exchange couplings (38 atoms, 45 k-points, spin-polarised): 6.3 min on 16 vCPUs (Intel Xeon).", "UppASD, classical Heisenberg Monte Carlo temperature scan with the model's ground state and spin waves (8 spins and 784 couplings per cell, supercells of some thousands of spins): 96 s on 2 vCPUs (AMD EPYC).", "Together these used 1.8 vCPU-hours."]}}